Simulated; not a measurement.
{"formula": "Lu2O3", "space_group": "Ia-3", "property": "vacancy", "of": {"defect": "O vacancy", "charge": 0}, "method": {"name": "r²SCAN supercell, relaxed in a fixed cell", "program": "dft", "known_error": "In 25 pure metals the vacancy's energy was 0.3 eV from the measured one on average and up to 1.1 eV off, and O's in twelve oxides 0.8 eV and up to 1.9; no alloy or metallic compound was checked, and of magnetic compounds only two oxides, whose O vacancies were 0.3 and 0.9 eV too high."}, "notes": ["It is in a supercell of 80 atoms that repeats every 10.4 Å.", "In the compound the chemical potential of O is at most its element's, and wherever it is lower, the vacancy costs less by as much.", "Only the neutral defect was calculated, though in a crystal with a gap a charged one may cost less.", "The remaining notes are on the crystal's structure and ground state.", "The gap in r²SCAN is typically 20 to 30% too narrow, by our tests."], "caution": "The crystal's structure or ground state is in some doubt; see the notes after the results.", "structure": {"cell": {"a": 10.358}, "sites": [["Lu", "8a", 0, 0, 0], ["Lu", "24d", 0.2831, 0, 0.25], ["O", "48e", 0.0975, 0.1417, 0.6298]], "relaxed_in": "r²SCAN", "starting_structure": "a calculated one from the Materials Project"}, "values": {"formation_energy_with_its_atom_put_in_its_element_eV": 7.0, "the_same_with_no_atom_moved_eV": 7.06, "element_as": "O₂ molecules", "change_of_net_moment_muB": 0.0}, "ground_state": {"method": "r²SCAN", "program": "dft", "energy_above_hull_meV_per_atom": 0, "magnetic_order": "none"}, "notes_on_the_results": {"notes": ["Relaxing moves the nearest atoms: 4 Lu by 0.03 Å outwards on average.", "The crystal's gap in r²SCAN is 4.10 eV, and the vacancy leaves 2.0 electrons in it, about 2.7 eV above the valence band.", "A learned potential (PET-OMat) gave DFT its first guess, and found no other low minimum by pushing the atoms around this vacancy.", "The remaining notes are on the crystal's structure and ground state.", "Learned potentials relaxed some other structures of this formula and put them higher, and DFT didn't calculate them, so one may still be lower."]}, "run_times": {"this_property": ["The learned potential PET-OMat, relaxations of a supercell with a vacancy (79 atoms, 1 defect position): 38 s on 16 vCPUs (AMD EPYC).", "r²SCAN relaxation in a fixed cell, 2 runs (2×2×2 k-mesh): 8.6 min (79 atoms, 7 steps) and 10 min (80 atoms, 4 steps) on 16 vCPUs.", "r²SCAN single point, 4 runs (79 atoms): from 43 s (2×2×2 k-mesh) to 4.4 min (3×3×3 k-mesh) on 16 vCPUs (AMD EPYC), summing to 13 min.", "r²SCAN single point, 2 runs (40 atoms): 17 s (16 k-points) and 51 s (54 k-points) on 4 vCPUs (AMD EPYC).", "Together these used 8.6 vCPU-hours.", "Its runs, timed or not, include those on the perfect crystal, but not any shared ones behind its element's energy."]}}